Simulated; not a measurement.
{"step": "SiF2CH3* → CH3* + SiF2*", "face": "HfSi(210)", "about": "Part of a network of reactions for the thermal atomic layer deposition of HfSi on itself. The slab was cut from the crystal at rev-vdW-DF2's lattice (a = 6.878, b = 3.778, c = 5.234 Å), and is 6.0 Å thick, with its lowest 42% of atoms held and Si outermost. In rev-vdW-DF2 it had the lowest surface energy of 39 endings of 9 low-index faces that aren't polar, each in its smallest cell, at chemical potentials midway between those of the film's equilibria with its two neighbouring solids. In rev-vdW-DF2's tests of this slab with Cl, CO and an adatom, a finer k-mesh than the energies' moved an energy of adsorption by up to 0.004 eV (0.2%), a wider cell (where the site was the same) by 0.009 eV (0.5%), and more held layers by 0.07 eV (4.1%), where the percentages are of those energies' mean size.", "method": "Plane-wave PAW DFT in our DFT code. rev-vdW-DF2 made the structures and vibrations, from starts that learned potentials proposed, and r²SCAN+rVV10, optB88-vdW and RPBE are single points on those structures. optB88-vdW is close kin to rev-vdW-DF2, so their agreement shows little, and RPBE has no dispersion, so it binds large fragments too weakly. A star marks what is adsorbed. Each fragment is alone in its cell on a clean face, where a film that grows is crowded and rough. Energies are electronic, with no zero-point energy unless they say so. The slab is Hf24Si24, with its lowest 20 atoms held, in a cell of 1.07 nm² by 22.5 Å, with a dipole correction. Its k-mesh is 2×2 shifted for structures and 3×3 for energies, which are extrapolated from a Gaussian smearing of 0.2 eV. Each energy had a search for lower electronic states. rev-vdW-DF2's also tested for a magnet, and the other methods have spin only where it found one. Wavenumbers are with the slab held still, so by the reduced mass the stretch of a bond to one of its atoms is too low, by up to about half where that atom is much the lighter. Reactants and products are each at their lowest found, and apart, from runs that aren't among those timed here. Atoms count as bonded within 1.22 times the sum of their covalent radii plus 0.1 Å, and hollows of different stacking aren't told apart.", "search": "The learned potential PET-MAD began 18 scans and 40 guesses with the bonds half made, and refined the lowest, which it also tried at 24 other places. Another learned potential climbed from 32 copies of the lowest tops. DFT tried 3 of the lowest paths, and a lower one may exist. Moves between sites and conformers are taken to be faster than the step. One calculator jumped between all these structures, which is the likely cause of any warning on its trajectory's energy.", "known_errors": ["Against 15 barriers of small molecules on Ru, Rh, Ir and NiAl, derived from measurements (three are those of functionals that match molecular beams, one of them RPBE), the mean absolute error was 0.41 eV (46% of the mean size) in rev-vdW-DF2, 0.50 (55%) in r²SCAN+rVV10, 0.35 (39%) in optB88-vdW and 0.16 (18%) in RPBE. On average rev-vdW-DF2 put the 7 from the gas 0.56 eV (77%) too low, the 5 splittings on the surface 0.29 eV (31%) too low and the 3 recombinations 0.28 eV (22%) too high. In rev-vdW-DF2, 29 differences between them of over 0.2 eV (0.87 on average) were 58% off, and 86% had the right sign. So rev-vdW-DF2 missed our pass mark (0.2 eV and 25%, with differences under 50% off and 85% right in sign). RPBE met it. Trends between faces are barely tested. No measured case had a halogen, a precursor or a large ligand, or was on Mo or a silicide.", "A random 162 steps were searched again on PET-MAD alone, about three times as hard and from another seed. In rev-vdW-DF2 its top was over 0.1 eV lower (about 14% of a typical barrier) in 24, and that much higher in 11. Only 10 of the lower ones were converged saddles that lead to the products, and those were at most 0.5 eV lower.", "As a test of the program alone, VASP made r²SCAN+rVV10 single points on the same structures for 1099 steps of smaller fragments without spin. Its barriers differed from our DFT code's by a mean 0.004 eV (0.6% of their mean size), and by at most 0.03."], "outcome": "The top is a saddle that was converged on DFT's forces, with a negative curvature along its mode. DFT relaxations from its two sides gave the structures before and after it. Those could stop at 0.05 eV/Å, so either may be a shelf and no true minimum.", "top_above_the_reactants_eV": {"rev-vdW-DF2": 0.99, "r²SCAN+rVV10": 1.1, "optB88-vdW": 1.0, "RPBE": 1.05, "range": "0.11 eV, 11% of their mean size (0.11 eV without RPBE)"}, "reaction_energy_eV": {"rev-vdW-DF2": 0.74, "r²SCAN+rVV10": 0.81, "optB88-vdW": 0.84, "RPBE": 0.92, "range": "0.18 eV, 22% of their mean size (0.10 eV without RPBE)", "signs": "agree"}, "rates": {"about": "By transition-state theory, at kT/h over the highest in free energy of the top and the two sides, with no tunnelling, diffusion or count of equivalent paths. Where two fragments meet, a constant is per site, and is to be multiplied by both coverages. The adsorbate's atoms vibrate harmonically on a rigid slab, with imaginary modes and those under 50 cm⁻¹ raised to that, which understates the entropy of what is loosely bound.", "°C": [200, 300, 400], "forward": {"rev-vdW-DF2_zero_point_change_to_the_top_eV": -0.06, "rev-vdW-DF2_prefactor_over_the_top_at_300_°C_per_s": "5.1e+12", "log10_rate_constant_per_s": {"rev-vdW-DF2": [2.8, 4.6, 5.8], "r²SCAN+rVV10": [1.7, 3.6, 5.0], "optB88-vdW": [2.6, 4.4, 5.7], "RPBE": [2.1, 4.0, 5.4], "range": [1.1, 1.0, 0.8], "range_without_RPBE": [1.1, 1.0, 0.8]}}, "backward": {"rev-vdW-DF2_zero_point_change_to_the_top_eV": -0.03, "rev-vdW-DF2_prefactor_over_the_top_at_300_°C_per_s": "1.4e+13", "log10_rate_constant_per_s": {"rev-vdW-DF2": [10.7, 11.2, 11.5], "r²SCAN+rVV10": [10.3, 10.9, 11.2], "optB88-vdW": [11.7, 12.0, 12.2], "RPBE": [12.1, 12.3, 12.5], "range": [1.8, 1.4, 1.3], "range_without_RPBE": [1.4, 1.1, 1.0]}}}, "in_rev-vdW-DF2": {"apart": {"SiF2CH3*": "Si to 2 Hf; F to 1 Hf (×2)", "CH3*": "C to 2 Hf and 1 Si; H to 1 Hf (×2)", "SiF2*": "Si to 2 Hf and 1 Si; F to 1 Hf"}, "along_the_path": {"before": {"eV_against_the_top_on_the_structures_mesh": -0.91, "parting_C1–Si5_Å": 1.88, "bonded": "Si to 2 Hf; F to 1 Hf"}, "top": {"eV_against_the_top_on_the_structures_mesh": 0.0, "parting_C1–Si5_Å": 2.94, "bonded": "C to 1 Hf; Si to 2 Hf; F to 1 Hf"}, "after": {"eV_against_the_top_on_the_structures_mesh": -0.19, "parting_C1–Si5_Å": 4.27, "bonded": "C to 1 Hf; Si to 2 Hf and 1 Si; F to 1 Hf"}}, "at_the_top": {"bonds_to_the_slab_Å": {"C1–Hf(s)": [2.27], "Si5–Hf(s)": [2.54, 3.21], "F6–Hf(s)": [2.38]}, "own_bonds_Å": {"C1–H2": 1.1, "C1–H3": 1.13, "C1–H4": 1.1, "Si5–F6": 1.72, "Si5–F7": 1.61}, "bader_charge_e": -0.88, "bader_charges_e": {"C1": -0.51, "H2": 0.01, "H3": -0.03, "H4": 0.02, "Si5": 1.35, "F6": -0.87, "F7": -0.85}, "work_function_eV": {"clean": 4.4, "with_it": 4.76}, "d_band_centre_of_the_bonded_atoms_when_clean_eV": 1.4, "largest_move_of_a_slab_atom_Å": 0.3, "wavenumbers_cm-1": "78i 73 90 126 146 175 209 221 242 357 360 479 530 575 839 1127 1331 1388 2736 2980 3031", "structure_Å": "C1 0.00 0.00 2.11; H2 -0.29 -0.89 2.69; H3 -0.95 0.60 2.04; H4 0.72 0.59 2.69; Si5 2.35 -1.68 1.52; F6 1.86 -3.30 1.80; F7 2.56 -1.30 3.07; Hf(s) -0.01 0.27 -0.14; Hf(s) 2.98 -1.08 -0.87; Hf(s) 2.31 -4.32 -0.30"}}, "run_times": ["a search for a fragment's poses with the learned potential PET-MAD (55 atoms): 354 s on 16 vCPUs (Intel Xeon).", "a search for a step's saddles with the learned potential PET-MAD (55 atoms): 729 s on 16 vCPUs (Intel Xeon).", "rev-vdW-DF2 search for a saddle and its ends in our DFT code, with the learned potential PET-MAD choosing the steps, 2 runs (55 atoms): 539 to 968 s each on 16 vCPUs (AMD EPYC, Intel Xeon).", "rev-vdW-DF2 relaxation of a slab in our DFT code (48 atoms): 69 s on 16 vCPUs (Intel Xeon).", "rev-vdW-DF2 single point on a slab in our DFT code, with a search for lower electronic states, 3 runs (48 to 55 atoms): 25 to 248 s each on 16 vCPUs (AMD EPYC, Intel Xeon).", "r²SCAN+rVV10 single point on a slab in our DFT code, with a search for lower electronic states, 2 runs (48 to 55 atoms): 90 to 254 s each on 16 vCPUs (AMD EPYC, Intel Xeon).", "optB88-vdW single point on a slab in our DFT code, with a search for lower electronic states, 2 runs (48 to 55 atoms): 42 to 50 s each on 16 vCPUs (AMD EPYC).", "RPBE single point on a slab in our DFT code, with a search for lower electronic states, 2 runs (48 to 55 atoms): 24 to 79 s each on 16 vCPUs (AMD EPYC, Intel Xeon).", "searches for saddles and their ends with a learned potential, and not DFT (55 atoms): 24 s on one shared H100.", "rev-vdW-DF2 force constants of an adsorbate by finite differences in our DFT code, 2 runs (55 atoms): 187 to 604 s each on 16 vCPUs (AMD EPYC, Intel Xeon)."]}